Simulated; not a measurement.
{"formula": "CsCa(CO3)F", "space_group": "P-62m", "property": "infrared spectrum", "method": {"name": "r²SCAN, from the harmonic vibrations at Γ and the Born charges", "program": "dft", "known_error": "In our tests of r²SCAN on 200 measured infrared and Raman lines of 41 crystals, half of the frequencies were within 1.6% and nine in ten within 7%, soft ones worst, but no intensity was compared with a measurement."}, "notes": ["By symmetry, the optical modes are 6A1′ + 6E″, seen in Raman spectra alone; 6A2″, seen in infrared spectra alone; 14E′, seen in both Raman and infrared spectra; and 2A1″ + 6A2′, seen in neither.", "Only a few kinds of bond are examined in naming a mode's motion, so it may also stretch others.", "The lines are at their harmonic, transverse frequencies. Stability away from Γ wasn't calculated. Intensities are areas, averaged over directions and for a mole of the formula as it's written. A relative one has the largest as 100, and is null where symmetry forbids the line. Brackets give the direction of the field that is absorbed. Only the main shares of the kinetic energy are given.", "The remaining notes are on the crystal's structure and ground state.", "The gap in r²SCAN is typically 20 to 30% too narrow, by our tests."], "values": {"infrared_active_lines": 20, "strongest_line_cm-1": 1434, "its_intensity_km_per_mol": 2507, "total_intensity_km_per_mol": 3988, "highest_polar_longitudinal_frequency_cm-1": 1531, "lines": [{"frequency_cm-1": 64, "symmetry": "A2′", "relative_intensity": null, "raman_active": false, "kinetic_energy": "Cs 96%"}, {"frequency_cm-1": 75, "symmetry": "E″", "relative_intensity": null, "raman_active": true, "kinetic_energy": "Cs 96%"}, {"frequency_cm-1": 76, "symmetry": "A1′", "relative_intensity": null, "raman_active": true, "kinetic_energy": "Cs 95%"}, {"frequency_cm-1": 78, "symmetry": "E′ (⊥ c)", "relative_intensity": 0, "raman_active": true, "kinetic_energy": "Cs 99%"}, {"frequency_cm-1": 98, "symmetry": "E′ (⊥ c)", "relative_intensity": 2, "raman_active": true, "kinetic_energy": "Cs 42%, Ca 19%, O 17%"}, {"frequency_cm-1": 102, "symmetry": "E″", "relative_intensity": null, "raman_active": true, "kinetic_energy": "Ca 52%, O 24%, F 23%"}, {"frequency_cm-1": 114, "symmetry": "A2″ (∥ c)", "relative_intensity": 0, "raman_active": false, "kinetic_energy": "Cs 43%, Ca 25%, O 16%"}, {"frequency_cm-1": 128, "symmetry": "E′ (⊥ c)", "relative_intensity": 0, "raman_active": true, "kinetic_energy": "F 56%, Ca 19%, O 16%"}, {"frequency_cm-1": 132, "symmetry": "A2′", "relative_intensity": null, "raman_active": false, "kinetic_energy": "F 87%"}, {"frequency_cm-1": 137, "symmetry": "A1′", "relative_intensity": null, "raman_active": true, "kinetic_energy": "F 79%"}, {"frequency_cm-1": 141, "symmetry": "A1″", "relative_intensity": null, "raman_active": false, "kinetic_energy": "O 78%, C 22%", "motion": "shifts CO₃ groups"}, {"frequency_cm-1": 147, "symmetry": "A2″ (∥ c)", "relative_intensity": 0, "raman_active": false, "kinetic_energy": "O 77%, C 18%", "motion": "shifts CO₃ groups"}, {"frequency_cm-1": 148, "symmetry": "A2′", "relative_intensity": null, "raman_active": false, "kinetic_energy": "O 97%", "motion": "turns CO₃ groups"}, {"frequency_cm-1": 155, "symmetry": "E″", "relative_intensity": null, "raman_active": true, "kinetic_energy": "O 96%", "motion": "turns CO₃ groups"}, {"frequency_cm-1": 156, "symmetry": "E′ (⊥ c)", "relative_intensity": 2, "raman_active": true, "kinetic_energy": "F 77%"}, {"frequency_cm-1": 169, "symmetry": "A2″ (∥ c)", "relative_intensity": 4, "raman_active": false, "kinetic_energy": "O 47%, Ca 30%", "motion": "shifts CO₃ groups"}, {"frequency_cm-1": 179, "symmetry": "E″", "relative_intensity": null, "raman_active": true, "kinetic_energy": "O 98%", "motion": "turns CO₃ groups"}, {"frequency_cm-1": 192, "symmetry": "E″", "relative_intensity": null, "raman_active": true, "kinetic_energy": "O 78%, Ca 17%", "motion": "turns CO₃ groups"}, {"frequency_cm-1": 200, "symmetry": "E′ (⊥ c)", "relative_intensity": 0, "raman_active": true, "kinetic_energy": "F 38%, O 36%, Ca 15%"}, {"frequency_cm-1": 214, "symmetry": "A2′", "relative_intensity": null, "raman_active": false, "kinetic_energy": "O 98%", "motion": "turns CO₃ groups"}, {"frequency_cm-1": 215, "symmetry": "E′ (⊥ c)", "relative_intensity": 0, "raman_active": true, "kinetic_energy": "O 74%, C 19%", "motion": "shifts CO₃ groups"}, {"frequency_cm-1": 215, "symmetry": "A1′", "relative_intensity": null, "raman_active": true, "kinetic_energy": "O 64%, F 18%, Ca 17%", "motion": "turns CO₃ groups"}, {"frequency_cm-1": 235, "symmetry": "E′ (⊥ c)", "relative_intensity": 5, "raman_active": true, "kinetic_energy": "Ca 53%, O 39%"}, {"frequency_cm-1": 251, "symmetry": "E′ (⊥ c)", "relative_intensity": 19, "raman_active": true, "kinetic_energy": "Ca 66%, O 28%"}, {"frequency_cm-1": 258, "symmetry": "A1′", "relative_intensity": null, "raman_active": true, "kinetic_energy": "Ca 69%, O 27%"}, {"frequency_cm-1": 266, "symmetry": "A2′", "relative_intensity": null, "raman_active": false, "kinetic_energy": "Ca 84%"}, {"frequency_cm-1": 334, "symmetry": "E″", "relative_intensity": null, "raman_active": true, "kinetic_energy": "F 71%, Ca 28%"}, {"frequency_cm-1": 334, "symmetry": "A2″ (∥ c)", "relative_intensity": 10, "raman_active": false, "kinetic_energy": "F 71%, Ca 28%"}, {"frequency_cm-1": 692, "symmetry": "E′ (⊥ c)", "relative_intensity": 0, "raman_active": true, "kinetic_energy": "O 90%", "motion": "bends CO₃ groups"}, {"frequency_cm-1": 709, "symmetry": "E′ (⊥ c)", "relative_intensity": 1, "raman_active": true, "kinetic_energy": "O 93%", "motion": "bends CO₃ groups"}, {"frequency_cm-1": 718, "symmetry": "E′ (⊥ c)", "relative_intensity": 0, "raman_active": true, "kinetic_energy": "O 94%", "motion": "bends CO₃ groups"}, {"frequency_cm-1": 844, "symmetry": "A1″", "relative_intensity": null, "raman_active": false, "kinetic_energy": "C 78%, O 22%", "motion": "bends CO₃ groups"}, {"frequency_cm-1": 844, "symmetry": "A2″ (∥ c)", "relative_intensity": 0, "raman_active": false, "kinetic_energy": "C 78%, O 22%", "motion": "bends CO₃ groups"}, {"frequency_cm-1": 860, "symmetry": "A2″ (∥ c)", "relative_intensity": 0, "raman_active": false, "kinetic_energy": "C 82%, O 18%", "motion": "bends CO₃ groups"}, {"frequency_cm-1": 1072, "symmetry": "A2′", "relative_intensity": null, "raman_active": false, "kinetic_energy": "O 100%", "motion": "stretches C–O symmetrically"}, {"frequency_cm-1": 1073, "symmetry": "A1′", "relative_intensity": null, "raman_active": true, "kinetic_energy": "O 100%", "motion": "stretches C–O symmetrically"}, {"frequency_cm-1": 1118, "symmetry": "A1′", "relative_intensity": null, "raman_active": true, "kinetic_energy": "O 100%", "motion": "stretches C–O symmetrically"}, {"frequency_cm-1": 1434, "symmetry": "E′ (⊥ c)", "relative_intensity": 100, "raman_active": true, "kinetic_energy": "C 73%, O 27%", "motion": "stretches C–O antisymmetrically"}, {"frequency_cm-1": 1473, "symmetry": "E′ (⊥ c)", "relative_intensity": 1, "raman_active": true, "kinetic_energy": "C 73%, O 27%", "motion": "stretches C–O antisymmetrically"}, {"frequency_cm-1": 1496, "symmetry": "E′ (⊥ c)", "relative_intensity": 11, "raman_active": true, "kinetic_energy": "C 72%, O 27%", "motion": "stretches C–O antisymmetrically"}]}, "structure": {"cell": {"a": 9.282, "c": 4.549}, "sites": [["Cs", "3f", 0.279, 0, 0], ["Ca", "3g", 0.6135, 0, 0.5], ["C", "1b", 0, 0, 0.5], ["C", "2d", "1/3", "2/3", 0.5], ["O", "3g", 0.8614, 0, 0.5], ["O", "6k", 0.2068, 0.5183, 0.5], ["F", "3f", 0.6158, 0, 0]], "relaxed_in": "r²SCAN", "starting_structure": "a measured one from the Crystallography Open Database"}, "ground_state": {"method": "r²SCAN", "program": "dft", "energy_above_hull_meV_per_atom": 0, "magnetic_order": "none"}, "notes_on_the_results": {"notes": ["The Born charges, as means over directions and each element's atoms, are 1.36 for Cs, 2.45 for Ca, 2.15 for C, −1.56 for O and −1.26 for F. A line's dipole needn't follow from the mean Born charges, since their principal values run from 0.14 to 3.19 for C, from −2.76 to −0.72 for O and from −1.64 to −0.98 for F."]}, "run_times": {"this_property": ["r²SCAN DFPT Γ-point phonons, permittivity and Born charges with their ground state (21 atoms, 45 k-points, further k-points of its own for the field's response): 42 s on 16 vCPUs (AMD EPYC)."]}}